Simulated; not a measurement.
{"formula": "Rb2WO4", "space_group": "C2/m", "property": "large polarons", "method": {"name": "r²SCAN, by Fröhlich's model and Feynman's solution of it, from the band masses, the Born charges and the vibrations at Γ", "program": "dft", "known_error": "In our tests on six simple semiconductors and halides, the electrons' coupling lay within 20% of the value that follows from measurements in five (listed by Devreese, arXiv:cond-mat/0004497) and was half of it in CuCl (whose measured phonon we took from memory), and holes, edges of d or f bands and compounds of Pb, Bi or Po weren't tested."}, "notes": ["Spin–orbit coupling is left out. Where an edge is made of the levels of W, other than s levels, it can change that carrier's mass severalfold, and the other values change with the mass.", "Masses are in electron masses, at the polar phonons' energy from each band edge, and α is the Fröhlich coupling. The model leaves out short-range forces, which can trap a carrier whatever its α.", "Here k is in the reciprocal vectors of the cell that is given.", "The remaining notes are on the crystal's structure and ground state.", "In a wide-gap oxide of Ti, V, Nb, Ta, Mo or W, the gap in r²SCAN is typically 0 to 15% below the measured edge of absorption, by our tests."], "caution": "Some of these results are doubtful; see the notes after them.", "structure": {"cell": {"a": 12.874, "b": 6.27, "c": 7.874, "beta": 115.82}, "sites": [["Rb", "4i", 0.0104, 0, 0.2368], ["Rb", "4i", 0.3444, 0, 0.2553], ["W", "4i", 0.3257, 0, 0.7774], ["O", "4i", 0.1746, 0, 0.6258], ["O", "4i", 0.4097, 0, 0.6472], ["O", "8j", 0.1421, 0.2681, 0.0782]], "relaxed_in": "r²SCAN", "starting_structure": "a measured one from the Crystallography Open Database"}, "values": {"electron_frohlich_coupling": 4.29, "electron_polaron_binding_meV": 116, "electron_polaron_mass_m_e": 1.6, "hole_frohlich_coupling": 11.9, "hole_polaron_binding_meV": null, "hole_polaron_mass_m_e": null, "mean_longitudinal_polar_phonon_meV": 25}, "ground_state": {"method": "r²SCAN", "program": "dft", "energy_above_hull_meV_per_atom": 0, "magnetic_order": "none"}, "notes_on_the_results": {"notes": ["ε∞ is 2.54 and ε₀ is 6.20, and 1/ε∞ − 1/ε₀, as a mean over directions, is 0.230. The longitudinal polar modes that screen most lie between 10 and 110 meV. One mean stands for them only roughly.", "Electrons, at Γ: the conductivity mass is 0.55, and α uses ⟨√m⟩² = 0.55. Summed over the polar modes, α is 4.29, and with a mean phonon of 25 meV the length √(ħ/2mω) is 16.6 Å. The polaron is bound by 116 meV, and its mass is 1.6.", "Holes, at the zone-boundary point k = (1, 0, −0.5): the conductivity mass is 4.0, and α uses ⟨√m⟩² = 4.1. Summed over the polar modes, α is 11.85, and with a mean phonon of 25 meV the length √(ħ/2mω) is 6.1 Å. The polaron is bound by 446 meV, and its mass is 1100. The polaron's binding and mass count as no value, since so strongly coupled a carrier may well trap itself and hop, which a large polaron's model doesn't describe."]}, "run_times": {"this_property": ["r²SCAN DFPT Γ-point phonons, permittivity and Born charges with their ground state (14 atoms, 36 k-points, further k-points of its own for the field's response): 51 s on 4 vCPUs (Intel Xeon 6975P-C).", "r²SCAN single point with band energies, 2 runs (14 atoms, 36 k-points, bands at 105 k-points): 10 to 14 s each on 16 vCPUs (Intel Xeon).", "Together these used 9.8 vCPU-minutes."]}}